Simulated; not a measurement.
{"formula": "K2HfSnS4", "space_group": "P2/m", "property": "relaxed structure and formation energy", "method": {"name": "r²SCAN+rVV10", "program": "dft"}, "notes": ["A learned potential took the relaxation's first steps, and DFT finished it. No distortion of lower symmetry was looked for, except any that an order of spins or orbitals brings, so the crystal may be unstable against one.", "The values with spin–orbit coupling rest on a further run, with no atom moved. All the others leave it out.", "The hull is built from a list of measured and predicted phases of these elements, in the same method. Most of those were relaxed by a learned potential and then loosely by DFT, which in a few left the potential's cell as it was.", "In our tests the cohesive energies of 22 transition metals missed by 0.4 eV per atom on average, and a compound carries its elements' errors in proportion.", "A label such as K1 counts that element's sites, in the structure's order.", "The formation energy is relative to bcc K, hcp Hf, grey Sn and orthorhombic S₈.", "Our list of phases has no other structure of this formula, so none was compared."], "caution": "Some of these results are doubtful; see the notes after them.", "structure": {"cell": {"a": 7.085, "b": 3.894, "c": 7.448, "beta": 106.63}, "sites": [["K", "1a", 0, 0, 0], ["K", "1e", 0.5, 0.5, 0], ["Hf", "1f", 0, 0.5, 0.5], ["Sn", "1g", 0.5, 0, 0.5], ["S", "2m", 0.209, 0, 0.6949], ["S", "2n", 0.2339, 0.5, 0.2984]], "relaxed_in": "r²SCAN+rVV10", "before_relaxation": {"source": "a calculated one from the Alexandria database", "space_group": "P2/m", "cell": {"a": 7.149, "b": 3.936, "c": 7.56, "beta": 106.71}, "sites": [["K", "1a", 0, 0, 0], ["K", "1e", 0.5, 0.5, 0], ["Hf", "1f", 0, 0.5, 0.5], ["Sn", "1g", 0.5, 0, 0.5], ["S", "2m", 0.2069, 0, 0.6926], ["S", "2n", 0.2326, 0.5, 0.3006]]}}, "values": {"formation_energy_eV_per_atom": -1.409, "energy_above_hull_meV_per_atom": 23, "cohesive_energy_eV_per_atom": 4.45, "band_gap_eV": 0.16, "gap_is_direct": false, "least_direct_gap_eV": 0.36, "density_g_per_cm3": 4.25, "volume_Å3_per_atom": 24.61, "magnetic_order": "none", "formation_energy_with_spin_orbit_eV_per_atom": -1.404, "band_gap_with_spin_orbit_eV": 0.16, "least_direct_gap_with_spin_orbit_eV": 0.35, "dimensions_of_bonding": 3, "is_polar": false, "nearest_neighbours_Å": {"Hf–S": 2.54, "Sn–S": 2.82, "K–S": 3.05}, "neighbours": {"K1": "6 S (2 at 3.05 and 4 at 3.06 Å) [KS₆ octahedron, angles 75 to 105°]", "K2": "6 S (4 at 3.24 and 2 at 3.30 Å) [KS₆ octahedron, angles 74 to 106°]", "Hf": "6 S (2 at 2.54 and 4 at 2.62 Å) [HfS₆ octahedron, angles 84 to 96°]", "Sn": "6 S (4 at 2.82 and 2 at 2.84 Å) [SnS₆ octahedron, angles 78 to 102°]", "S1": "2 Hf at 2.62 Å, 1 Sn at 2.84 Å and 3 K (1 at 3.05 and 2 at 3.24 Å)", "S2": "1 Hf at 2.54 Å, 2 Sn at 2.82 Å and 3 K (2 at 3.06 and 1 at 3.30 Å)"}, "shortest_distances_of_other_pairs_Å": {"K–K": 3.89, "Hf–Hf": 3.89, "Sn–Sn": 3.89}, "lowest_mixture_of_other_formulas": [{"formula": "K2HfS3", "space_group": "P6_3/mcm", "share_of_atoms": 0.75, "formation_energy_eV_per_atom": -1.735, "structure_is_by_analogy": true}, {"formula": "SnS", "space_group": "Pnma", "share_of_atoms": 0.25, "formation_energy_eV_per_atom": -0.522, "structure_is_from": "the Materials Project"}], "energy_above_that_mixture_meV_per_atom": 23}, "notes_on_the_results": {"notes": ["With a gap as narrow as this crystal's, r²SCAN+rVV10 can put the wrong valley lowest, as it does in Ge.", "Through its 6 S, Hf shares edges with 2 Hf and 4 Sn. Through its 6 S, Sn shares edges with 4 Hf and 2 Sn. That count leaves out K.", "No moments survive from a start with parallel spins.", "The band gap is indirect, from the zone-boundary point k = (0.5, 0, 0) to Γ. The least direct gap lies at the zone-boundary point k = (0.5, 0, 0). Here k is in the reciprocal axes of the conventional cell.", "In r²SCAN+rVV10, a gap as narrow as this crystal's is often half the real one, or less."], "on_the_method": {"known_error": "On compounds with a large volume per atom in our tests, it missed measured formation enthalpies by 0.06 eV per atom and volumes by 1.7% on average. Its competing phases and elements may have used any of our builds. Put on one zero, their energies agreed within 0.13 meV per atom in nine of ten, but about one magnetic run in fifty ended in another state."}}, "run_times": {"relaxation_and_ground_state": ["The learned potential PET-MAD, first guess at the structure, which DFT may not use (8 atoms): 11 s on 4 vCPUs (AMD EPYC).", "r²SCAN+rVV10 single point, 5 runs (8 atoms): from 13 s (60 k-points, spin-polarised, light settings) to 21 s (50 k-points, spin-polarised) on 4 vCPUs (Intel Xeon), summing to 76 s.", "r²SCAN+rVV10 single point (8 atoms, 256 k-points): 9 s on 16 vCPUs (Intel Xeon).", "r²SCAN+rVV10 relaxation (8 atoms, 100 k-points, 5 steps): 11 s on 16 vCPUs (Intel Xeon).", "r²SCAN+rVV10 single point with band energies (8 atoms, 120 k-points, bands at 184 k-points): 12 s on 16 vCPUs (Intel Xeon).", "r²SCAN+rVV10 single point with band energies (8 atoms, 120 k-points, bands at 27 k-points): 29 s on 4 vCPUs (Intel Xeon).", "r²SCAN+rVV10+SOC single point with band energies (8 atoms, 60 k-points, bands at 11 k-points): 15 s on 16 vCPUs (Intel Xeon).", "Together these used 20 vCPU-minutes."]}}